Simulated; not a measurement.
{"subject": "Diffusion of one Ru adatom at an A step (with a square microfacet), with Ni in every third site of its edge, of Ru(0001)", "series": ["Ru adatoms at an A step (with a square microfacet) of Ru(0001), with a solute in its edge, in which the solute changes"], "substrate": "The cell has NiRu₁₀₇ and one adatom, in 8.07 × 19.12 Å at 90°, and is 24.5 Å high. It was cut from the hcp crystal (a = 2.691 Å in PBEsol, and r²SCAN+rVV10's c/a of 1.577), with close-packed rows along x, and its lowest 54 atoms are held. The slab is the vicinal (1 0 -1 8) face, whose straight steps have no kinks and lie only four or five rows apart. The added element's arrangement is a chosen model, and wasn't compared with others, such as mixed, clustered or misfitted ones. The clean slab was relaxed in each semilocal method, also from one random shake, which found nothing lower by over 0.02 eV. No other reconstruction was tried, whatever the real face does.", "method": {"PBEsol": "Plane-wave PAW in the DFT code, with a cutoff of 420 eV (the middle of a smooth one), 4 × 2 k-points shifted off Γ, Gaussian smearing of 0.15 eV extrapolated to zero, and a dipole correction. Spin is collinear, with a free moment. Each site and saddle is converged to 0.03 eV/Å on DFT's own forces, and each saddle's DFT curvature along its path is negative or nearly zero, unless a doubt says otherwise. Forces had an SCF tolerance of 1e-6 eV an atom, which is looser than the default. Each energy had the default, and the program's search for lower electronic states. In a magnetic slab that search keeps the order of the slab's moments.", "r²SCAN+rVV10": "Converged in the same way at its own lattice constant (+0.2%), with a cutoff of 510 eV. PBEsol's points didn't give its barriers, so it had a search of its own, from those paths.", "RPBE": "Converged in the same way at its own lattice constant (+1.6%), with a cutoff of 420 eV. PBEsol's points didn't give its barriers, so it had a search of its own, from those paths.", "search": "The learned potential PET-OMat-S v1.0.0 and then PET-OMAD-S v1.0.0, corrected to this case's 80 PBEsol points, proposed the structures. From 29 unlike places it found 11 sites and traced 11 paths between sites, and 6 exchanges with one surface atom, of which DFT followed the lowest if it came within about 0.6 eV of the hops. Every energy here is DFT's, but which sites a saddle joins, and the stability of each point in other directions, rest on that corrected potential.", "left_out": "The energies have no zero-point or thermal part, and no spin–orbit coupling. The cell is neutral, and the surface has no defects but those named."}, "known_errors": ["Against 5 measured barriers along steps, r²SCAN+rVV10's median error is 35% (0.27 eV), and against 10 measured Ehrlich–Schwoebel barriers it is 0.15 eV (120% of their mean size), with 0.68 eV the worst. PBEsol's are 39% and 136%, and RPBE's 30% and 98%. Always guessing the median measured value would err by 18% and 0.05 eV (44%), so both miss our marks. It was noticed afterwards that one measured descent probably counts from a trap at the step's brink. Counted so, r²SCAN+rVV10's median error falls to 0.10 eV (85%), which still misses. Real steps have kinks, at which descent can be easier. On flat faces, mostly of metals, r²SCAN+rVV10's barriers have a median error of 26% against 87 measurements, which misses our mark of 20%.", "Against 26 measured adsorption energies of metal atoms, nearly all on metals, r²SCAN+rVV10's median error is 26% (0.53 eV; always guessing the measured median gives 15%), and it binds too strongly in 21. That misses our mark of 10%.", "A harder search from other starts, begun on another potential, was made for 7 random cases of this sort (1 slower one had not ended, and may do worse). It changed none of 27 barriers by over 0.03 eV, and 1 more had a value in only one of the searches. Rearranged structures are only met by chance, and it met one over 0.1 eV below the usual search's lowest in none of those cases.", "In 4 random cases at steps, one more layer with a finer k-mesh and more vacuum changed barriers by a mean of 0.02 eV (4% of their mean size) and at most 0.05 eV, and adsorption energies by a mean of 0.01 eV (1% or less of their mean size) and at most 0.01 eV. It changed one case's Ehrlich–Schwoebel barriers by more, from +0.09 to -0.06 eV by a hop, and from -0.07 to -0.16 by exchange. Wider terraces weren't tried. "], "meanings": "An adsorption energy is from the clean slab and the free atom, and is negative where the atom binds. The terrace's hop runs along the step, between the first and second rows behind the edge's own. A barrier for descending counts from the lowest site at the brink, or from the terrace's if the brink has none. An Ehrlich–Schwoebel barrier is the descent's saddle less that of the terrace's hop. In an exchange the adatom takes the place of an atom of the edge, and pushes it out to the step's foot. Exchange on the terrace and along the foot isn't covered, though on some (100) faces it is the terrace's easier move.", "doubts": ["Some of these results are doubtful; see the notes after them."], "energies_eV": {"barrier for hopping along the step's foot": {"PBEsol": 1.592, "r²SCAN+rVV10": 1.236, "RPBE": 1.345}, "barrier for descending by a hop": {"PBEsol": 0.966, "r²SCAN+rVV10": 0.883, "RPBE": 0.841}, "barrier for descending by exchange": {"PBEsol": 0.603, "r²SCAN+rVV10": 0.474, "RPBE": 0.557}, "energy at the step's foot, from the terrace": {"PBEsol": -1.084, "r²SCAN+rVV10": -1.052, "RPBE": -0.856}, "adsorption energy at the step's foot": {"PBEsol": -7.362, "r²SCAN+rVV10": -6.308, "RPBE": -5.675}}, "agreement_between_methods": ["The barrier for hopping along the step's foot spans 0.356 eV among these 3 methods, or 26% of their mean size.", "The adsorption energy at the step's foot spans 1.687 eV among these 3 methods, or 26% of their mean size.", "Of descent by a hop and descent by exchange, descent by exchange is lower in PBEsol, r²SCAN+rVV10 and RPBE.", "They agree on the sign of each energy that more than one of them gives."], "rates_per_second": {"about": "At 25, 100, 250 and 400 °C, for crossing one copy of that saddle from the site that its barrier counts from, by transition-state theory with no tunnelling or recrossing. Every method takes PBEsol's prefactors, which treat the adatom alone, on a held slab, as a quantum harmonic oscillator. The prefactors haven't been checked against measurements, and an error of 0.1 eV in a barrier changes a rate 49-fold at 25 °C and 5.6-fold at 400 °C.", "hopping on the terrace": {"prefactor": "3.7e12, 3.7e12, 3.6e12, 3.6e12 (from vibrations of 3.6, 3.8 and 6.7 THz at the site, and 3.9 and 6.3 THz across the saddle)", "PBEsol": "2.1e-1, 9.5e1, 1.0e5, 4.9e6", "r²SCAN+rVV10": "1.5e2, 1.9e4, 4.4e6, 9.2e7", "RPBE": "1.7e0, 5.1e2, 3.4e5, 1.2e7", "fastest_over_slowest": "7.5e2, 2.0e2, 43, 19"}, "hopping along the step's foot": {"prefactor": "9.3e12, 9.2e12, 9.1e12, 9.0e12 (from vibrations of 3.9, 4.0 and 6.2 THz at the site, and 2.0 and 5.4 THz across the saddle)", "PBEsol": "1.1e-14, 2.9e-9, 4.2e-3, 1.1e1", "r²SCAN+rVV10": "1.2e-8, 1.9e-4, 1.1e1, 5.0e3", "RPBE": "1.7e-10, 6.3e-6, 1.0e0, 7.7e2", "fastest_over_slowest": "1.0e6, 6.4e4, 2.7e3, 4.6e2"}, "descending by a hop": {"prefactor": "3.0e12, 3.0e12, 3.0e12, 3.0e12 (from vibrations of 3.4, 3.8 and 6.6 THz at the site, and 4.6 and 6.3 THz across the saddle)", "PBEsol": "1.4e-4, 2.7e-1, 1.5e3, 1.7e5", "r²SCAN+rVV10": "3.5e-3, 3.5e0, 9.3e3, 7.3e5", "RPBE": "1.8e-2, 1.3e1, 2.3e4, 1.5e6", "fastest_over_slowest": "1.3e2, 49, 16, 8.6"}, "descending by exchange": {"prefactor": "3.7e12, 3.7e12, 3.6e12, 3.6e12 (assumed to be that for hopping on the terrace, so these rates may be tenfold off or more)", "PBEsol": "2.4e2, 2.6e4, 5.7e6, 1.1e8", "r²SCAN+rVV10": "3.6e4, 1.5e6, 9.9e7, 1.0e9", "RPBE": "1.4e3, 1.1e5, 1.6e7, 2.5e8", "fastest_over_slowest": "1.5e2, 55, 17, 9.2"}}, "sites_and_saddles_in_PBEsol": {"terrace site": {"nearest_neighbours_A": "2 Ru at 2.35, 1 Ru at 2.36", "distance_beyond_the_edge's_row_A": -2.95, "height_over_the_edge's_row_A": 1.73, "most_displaced_atom_of_the_slab": "Ru, by 0.15 Å", "adatom's_Bader_charge_e": -0.06, "adatom's_Hirshfeld_moment_muB": 0.0, "change_in_the_work_function_eV": -0.28, "atoms_around_the_adatom_A": "Ru 0.00 0.00 0.00; Ru 1.47 1.17 -1.42; Ru -1.47 1.17 -1.42; Ru 0.00 -1.31 -1.96; Ni 0.00 3.24 -1.06; Ru -2.70 -1.17 -1.98; Ru 2.70 -1.17 -1.98; Ru 0.00 0.80 -3.66"}, "saddle on the terrace": {"nearest_neighbours_A": "1 Ru at 2.29, 1 Ru at 2.30, 1 Ru at 2.68", "distance_beyond_the_edge's_row_A": -3.45, "height_over_the_edge's_row_A": 1.79, "most_displaced_atom_of_the_slab": "Ru, by 0.22 Å", "adatom's_Bader_charge_e": -0.07, "adatom's_Hirshfeld_moment_muB": 0.0, "change_in_the_work_function_eV": -0.25, "adatom's_rough_share_of_the_motion_along_the_path": 0.87, "atoms_around_the_adatom_A": "Ru 0.00 0.00 0.00; Ru -0.56 1.78 -1.34; Ru 0.98 -0.82 -1.91; Ru -1.81 -0.70 -1.85; Ru 2.23 1.60 -1.41; Ru -3.17 1.62 -1.43; Ru -0.42 -2.97 -2.45; Ru 0.89 1.29 -3.60; Ru 0.90 3.81 -0.99; Ru 3.63 -0.69 -1.96"}, "site at the brink": {"energy_over_the_terrace_site_eV": 0.302, "nearest_neighbours_A": "2 Ru at 2.34, 1 Ru at 2.39", "distance_beyond_the_edge's_row_A": -0.56, "height_over_the_edge's_row_A": 1.66, "most_displaced_atom_of_the_slab": "Ru, by 0.20 Å", "adatom's_Bader_charge_e": -0.08, "adatom's_Hirshfeld_moment_muB": 0.0, "change_in_the_work_function_eV": -0.24, "atoms_around_the_adatom_A": "Ru 0.00 0.00 0.00; Ru -1.49 1.06 -1.46; Ru 1.49 1.06 -1.46; Ru 0.00 -1.39 -1.94; Ru -2.69 -1.23 -1.94; Ru 2.69 -1.24 -1.94; Ru 0.00 0.72 -3.56"}, "saddle of the descent by a hop": {"energy_over_the_terrace_site_eV": 1.268, "nearest_neighbours_A": "2 Ru at 2.24", "distance_beyond_the_edge's_row_A": 0.84, "height_over_the_edge's_row_A": 1.42, "most_displaced_atom_of_the_slab": "Ru, by 0.21 Å", "adatom's_Bader_charge_e": 0.0, "adatom's_Hirshfeld_moment_muB": 0.0, "change_in_the_work_function_eV": -0.22, "adatom's_rough_share_of_the_motion_along_the_path": 0.92, "atoms_around_the_adatom_A": "Ru 0.00 0.00 0.00; Ru 1.55 -0.48 -1.55; Ru -1.55 -0.48 -1.55; Ru 0.00 -2.59 -1.97; Ru 0.00 -0.67 -3.61; Ru 1.36 1.61 -3.12; Ru -1.36 1.61 -3.12"}, "saddle of the descent by exchange": {"energy_over_the_terrace_site_eV": 0.906, "nearest_neighbours_A": "1 Ru at 2.25, 1 Ru at 2.37, 1 Ru at 2.53", "distance_beyond_the_edge's_row_A": -0.58, "height_over_the_edge's_row_A": 1.19, "most_displaced_atom_of_the_slab": "Ru, by 1.30 Å, with its neighbours 1 Ru at 2.25, 1 Ru at 2.36, 1 Ru at 2.41, 1 Ru at 2.68 Å", "adatom's_Bader_charge_e": -0.05, "adatom's_Hirshfeld_moment_muB": 0.0, "change_in_the_work_function_eV": -0.14, "adatom's_rough_share_of_the_motion_along_the_path": 0.49, "atoms_around_the_adatom_A": "Ru 0.00 0.00 0.00; Ru -0.96 1.89 -0.75; Ru 1.11 -1.46 -1.50; Ru -1.62 -1.33 -1.42; Ni 2.36 0.71 -1.00; Ru -3.10 0.81 -0.98; Ru 1.07 0.66 -3.14; Ru -1.59 0.65 -3.04; Ru -0.26 -1.63 -3.64; Ru -0.22 3.00 -2.69; Ru -0.25 -3.63 -1.99"}, "site at the step's foot": {"energy_over_the_terrace_site_eV": -1.084, "nearest_neighbours_A": "2 Ru at 2.44, 2 Ru at 2.57, 1 Ru at 2.61", "distance_beyond_the_edge's_row_A": 2.28, "height_over_the_edge's_row_A": -0.06, "most_displaced_atom_of_the_slab": "Ru, by 0.08 Å", "adatom's_Bader_charge_e": -0.04, "adatom's_Hirshfeld_moment_muB": 0.0, "change_in_the_work_function_eV": -0.07, "atoms_around_the_adatom_A": "Ru 0.00 0.00 0.00; Ru -1.40 -0.14 -1.99; Ru 1.41 -0.14 -1.99; Ru -1.31 -2.17 -0.44; Ru 1.31 -2.17 -0.44; Ru 0.00 2.13 -1.52; Ru 0.00 -2.44 -2.55; Ru -2.70 2.13 -1.56; Ru 2.70 2.13 -1.56; Ru 0.00 1.09 -3.92"}, "saddle along the step's foot": {"energy_over_the_terrace_site_eV": 0.508, "nearest_neighbours_A": "1 Ru at 2.29, 1 Ni at 2.62, 2 Ru at 2.68", "distance_beyond_the_edge's_row_A": 2.7, "height_over_the_edge's_row_A": -0.06, "most_displaced_atom_of_the_slab": "Ni, by 0.14 Å", "adatom's_Bader_charge_e": 0.0, "adatom's_Hirshfeld_moment_muB": 1.27, "cell's_moment_muB": 1.55, "change_in_the_work_function_eV": -0.12, "adatom's_rough_share_of_the_motion_along_the_path": 0.91, "atoms_around_the_adatom_A": "Ru 0.00 0.00 0.00; Ru 0.00 -0.57 -2.21; Ni 0.00 -2.56 -0.56; Ru 1.33 1.69 -1.60; Ru -1.33 1.69 -1.60; Ru 2.69 -0.52 -2.10; Ru -2.69 -0.52 -2.10; Ru 2.68 -2.63 -0.52; Ru -2.69 -2.63 -0.52; Ru 1.34 -2.81 -2.66; Ru -1.34 -2.81 -2.66; Ru 0.00 4.03 -1.15"}}, "clean_surface": {"work_function_eV": {"PBEsol": 4.86, "r²SCAN+rVV10": 4.83, "RPBE": 4.56}, "largest_Hirshfeld_moment_of_an_atom_muB": {"PBEsol": 0.0, "r²SCAN+rVV10": 1.01, "RPBE": 0.0}}, "free_atom": {"moment_muB": {"PBEsol": 4.0, "r²SCAN+rVV10": 4.0, "RPBE": 4.0}}, "notes_on_the_results": {"doubts": ["The separate search in r²SCAN+rVV10 gave a lower barrier for descending by exchange. Its saddle isn't quite PBEsol's, so the difference may be a missed path's, and not the functional's.", "For the saddle on the terrace, site at the brink, saddle of the descent by exchange and saddle along the step's foot, the program warned in r²SCAN+rVV10 that it couldn't confirm the electronic state as the lowest.", "The methods give the adatom unlike spins at its lowest site, with 0.0 μB in PBEsol, 1.0 μB in r²SCAN+rVV10 and 0.0 μB in RPBE.", "The clean slab is magnetic in r²SCAN+rVV10 (up to 1.01 μB on an atom), but not in PBEsol and RPBE. That magnetism may be an error of the functional, which its values then carry."]}, "run_times": ["r²SCAN+rVV10 relaxation of a bulk metal in the DFT code (2 atoms): 12 s on 8 vCPUs (AMD EPYC).", "r²SCAN+rVV10 relaxation of a clean slab (108 atoms): 261 s on one H100.", "PBEsol relaxation of a bulk metal in the DFT code (2 atoms): 8 s on 8 vCPUs (AMD EPYC).", "PBEsol relaxation of a clean slab, 2 runs (108 atoms): 22 to 38 s each on one H100.", "search for sites and paths on the learned potential PET-OMat-S v1.0.0 (109 atoms): 384 s on 8 vCPUs (AMD EPYC).", "PBEsol single points that steer the search in the DFT code, 15 runs (109 atoms): 14 to 28 s each on one H100.", "search for sites and paths on the learned potential PET-OMAD-S v1.0.0, corrected to the DFT points so far, 12 runs (109 atoms): 260 to 803 s each on 8 vCPUs (AMD EPYC, Intel Xeon).", "PBEsol points that settle a minimum, and its search for lower states, in the DFT code, 3 runs (109 atoms): 44 to 51 s each on one H100.", "PBEsol points that settle a saddle, and its search for lower states, in the DFT code, 9 runs (109 atoms): 61 to 153 s each on one H100.", "PBEsol single point of a clean slab, with the search for lower states, in the DFT code (108 atoms): 39 s on one H100.", "PBEsol states of a free atom in the DFT code (1 atoms): 14 s on 8 vCPUs (AMD EPYC).", "PBEsol single points for the adatom's vibrations in the DFT code, 6 runs (109 atoms): 28 to 43 s each on one H100.", "r²SCAN+rVV10 single point of a clean slab, with the search for lower states, in the DFT code (108 atoms): 237 s on one H100.", "r²SCAN+rVV10 states of a free atom in the DFT code (1 atoms): 43 s on 8 vCPUs (AMD EPYC).", "r²SCAN+rVV10 points that settle a minimum, and its search for lower states, in the DFT code, 4 runs (109 atoms): 157 to 437 s each on one H100.", "r²SCAN+rVV10 points that settle a saddle, and its search for lower states, in the DFT code, 8 runs (109 atoms): 215 to 628 s each on one H100.", "r²SCAN+rVV10 single points that steer the search in the DFT code, 6 runs (109 atoms): 95 to 205 s each on one H100.", "search for sites and paths on the learned potential PET-OMAD-S v1.0.0, corrected to the DFT points so far, 2 runs (109 atoms): 391 to 418 s each on 16 vCPUs (AMD EPYC, Intel Xeon).", "RPBE relaxation of a bulk metal in the DFT code (2 atoms): 8 s on 8 vCPUs (AMD EPYC).", "RPBE relaxation of a clean slab, 2 runs (108 atoms): 27 to 39 s each on one H100.", "RPBE single point of a clean slab, with the search for lower states, in the DFT code (108 atoms): 44 s on one H100.", "RPBE states of a free atom in the DFT code (1 atoms): 16 s on 8 vCPUs (AMD EPYC).", "RPBE points that settle a minimum, and its search for lower states, in the DFT code, 3 runs (109 atoms): 39 to 62 s each on one H100.", "RPBE points that settle a saddle, and its search for lower states, in the DFT code, 10 runs (109 atoms): 54 to 160 s each on one H100.", "RPBE single points that steer the search in the DFT code, 5 runs (109 atoms): 13 to 23 s each on one H100."]}